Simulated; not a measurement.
{"formula": "Cr3TeI6Cl", "space_group": "P3m1", "property": "effective masses", "method": {"name": "r²SCAN+U+rVV10 without spin–orbit coupling or phonons, as the bare bands' conductivity masses, averaged over each edge's carriers at 300 K", "program": "The DFT code and BoltzTraP2 26.3.1", "known_error": "We have no test on magnets, whose masses depend strongly on the functional and the U."}, "notes": ["A carrier's mass is the harmonic mean over directions.", "The distance to the next band is the least at one k-point, among the states within 0.1 eV of the edge.", "The masses are averaged over magnetic domains.", "Spin–orbit coupling on its heavy atoms can change the masses markedly.", "The moments are held in their order, which a real crystal may have lost at 300 K. Another order, even of nearly the same energy, can halve or double a heavy mass.", "Values are capped at 50 mₑ. A heavier mass is only rough, and the interpolation's noise can make it far too light.", "These masses can depend strongly on the U, and with the same U two codes differed by a quarter in one of our tests. Real carriers in such a crystal may hop as small polarons, which are left out.", "The remaining notes are on the crystal's structure and ground state.", "In our tests on five chlorides and bromides, the gap in r²SCAN with a U was up to 1.5 eV too narrow.", "With spin–orbit coupling a gap in r²SCAN+U+rVV10 is usually too narrow, so it needn't be nearer the real one than the gap without.", "r²SCAN+U+rVV10 can choose the wrong magnetic order, or give one to a crystal that really has none."], "caution": "The crystal's structure or ground state is in some doubt; see the notes after the results.", "values": {"electron_mass_mₑ": 1.6, "electron_masses_by_direction_mₑ": {"in the ab plane": 1.0, "along c": "over 50"}, "electron_density_of_states_mass_mₑ": 4.4, "effective_density_of_conduction_states_at_300_K_per_cm3": 2.3e+20, "distance_to_the_next_conduction_band_of_its_spin_eV": 0.18, "hole_mass_mₑ": 1.6, "hole_masses_by_direction_mₑ": {"in the ab plane": 1.4, "along c": 2.6}, "hole_density_of_states_mass_mₑ": 5.5, "effective_density_of_valence_states_at_300_K_per_cm3": 3.3e+20, "distance_to_the_next_valence_band_of_its_spin_eV": 0.0}, "structure": {"cell": {"a": 7.804, "c": 6.485}, "sites": [["Cr", "3d", 0.1695, 0.8305, 0], ["Te", "1a", 0, 0, 0.226], ["I", "3d", 0.4975, 0.5025, 0.2493], ["I", "3d", 0.8353, 0.1647, 0.7586], ["Cl", "1b", "1/3", "2/3", 0.8039]], "relaxed_in": "r²SCAN+U+rVV10 (U = 1 eV on Cr)", "starting_structure": "a calculated one, made by putting other elements into a structure from the Materials Project or the Crystallography Open Database and relaxing it with the learned potential PET-OMat"}, "ground_state": {"method": "r²SCAN+U+rVV10", "program": "dft", "energy_above_hull_meV_per_atom": 27, "magnetic_order": "antiferromagnetic"}, "notes_on_the_results": {"notes": ["Electrons: 1.04 mₑ in the ab plane and 140 along c, with a harmonic mean of 1.56. Their density-of-states mass, with all bands and valleys, is 4.40 mₑ. At the edge's own wavevector, the next band of its spin lies 0.30 eV higher. Among the states within 0.1 eV of the edge, that vertical distance falls to about 0.18 eV.", "The magnetic cell is twice as large as the crystal's primitive cell. That folds the bands, so the next band can be the same one, brought from another wavevector.", "The remaining notes are on the crystal's structure and ground state.", "In its magnetic order, a distortion strains the crystal by up to 0.4% and shifts atoms by up to 0.02 Å, which is averaged out in the structure that is given.", "The ground state's band edges weren't searched for again with spin–orbit coupling, so its gap with that may be too wide."]}, "run_times": {"this_property": ["r²SCAN+U+rVV10 single point with band energies, 7 runs (22 atoms, 72 k-points, spin-polarised): from 34 s (bands at 28 k-points) to 17 min (bands at 320 k-points) on 16 vCPUs, summing to 40 min.", "BoltzTraP2, band interpolation and Boltzmann transport (22 atoms, 24 bands, 686 irreducible k-points): 17 s on 4 vCPUs (Intel Xeon).", "Together these used 11 vCPU-hours."]}}